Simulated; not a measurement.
{"formula": "Ba3Sn2P4", "space_group": "P2_1/c", "property": "band gap under pressure", "method": {"name": "r²SCAN+rVV10, from cells of slightly less and more volume with the shape and atoms relaxed, at 0 K", "program": "dft", "known_error": "In our tests of r²SCAN on nine mostly stiff crystals without moments, the gap's dE/d ln V was on average 1.0 eV from the measured one and its dE/dP 7 meV per GPa, though a soft crystal's error per GPa can be many times that."}, "notes": ["The slopes leave out spin–orbit coupling, which can change them."], "caution": "Some of these results are doubtful; see the notes after them.", "structure": {"cell": {"a": 7.915, "b": 19.515, "c": 7.745, "beta": 112.54}, "sites": [["Ba", "4e", 0.2082, 0.1823, 0.0068], ["Ba", "4e", 0.2604, 0.0664, 0.5129], ["Ba", "4e", 0.2633, 0.5597, 0.5092], ["Sn", "4e", 0.2098, 0.6217, 0.0214], ["Sn", "4e", 0.3158, 0.7421, 0.8919], ["P", "4e", 0.0014, 0.553, 0.7528], ["P", "4e", 0.0425, 0.682, 0.2125], ["P", "4e", 0.4933, 0.5647, 0.243], ["P", "4e", 0.4905, 0.2028, 0.7919]], "relaxed_in": "r²SCAN+rVV10", "starting_structure": "a calculated one from the Materials Project"}, "values": {"gap_slope_with_pressure_meV_per_GPa": -17.8, "gap_slope_with_log_volume_eV": 0.76, "least_direct_gap_slope_with_log_volume_eV": 0.85, "hydrostatic_bulk_modulus_GPa": 42.9}, "ground_state": {"method": "r²SCAN+rVV10", "program": "dft", "energy_above_hull_meV_per_atom": 0, "band_gap_eV": 1.08, "band_gap_with_spin_orbit_eV": 1.08, "magnetic_order": "none"}, "notes_on_the_results": {"notes": ["With 2% less and more volume (steps of 0.02 in ln V), and the shape and atoms relaxed, the pressure changes by +0.89 and −0.83 GPa, which is a bulk modulus of 42.9 GPa. Each 1% of volume changes a by 0.35%, b by 0.32% and c by 0.32%, and the angles too.", "The r²SCAN+rVV10 gap changes by −14 meV when squeezed and by +16 meV when stretched, so dE/d ln V is 0.76 eV and dE/dP is −17.8 meV per GPa.", "The least direct gap changes by −17 meV when squeezed and by +17 meV when stretched, so its dE/d ln V is 0.85 eV and its dE/dP is −19.9 meV per GPa.", "A slope of under 1 eV in the volume is within the method's error, so even its sign is unsure.", "The remaining notes are on the crystal's structure and ground state.", "At its size, the gap in r²SCAN+rVV10 is typically 20 to 40% too narrow, by our tests, and can be under half the real one."]}, "run_times": {"this_property": ["r²SCAN+rVV10 relaxation in a fixed cell, 7 runs (36 atoms, 48 k-points): from 41 s (1 step) to 1.7 min (5 steps) on 16 vCPUs (AMD EPYC), summing to 8.2 min.", "r²SCAN+rVV10 single point with band energies, 3 runs (36 atoms, 10 k-points, bands at 33 k-points): 28 to 31 s each on 16 vCPUs (AMD EPYC), summing to 89 s.", "Together these used 2.6 vCPU-hours."]}}